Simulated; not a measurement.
{"formula": "Dy2(SO3)2(SO4)·2H2O", "space_group": "C2/c", "property": "orbital make-up of the electronic states", "method": {"name": "r²SCAN, with Löwdin's projections of the states", "program": "our DFT code", "known_error": "In our tests on 61 crystals, our DFT code and VASP agreed within 0.05 eV on a centre and 1 point on a share nine times in ten, but another choice of orbitals often changes a share by 10 to 60% of itself, and typically moves a centre by 0.1 eV, or by 0.3 for an early metal's d and 0.7 for a metal's p."}, "notes": ["Our DFT code projects the states on free atoms' orbitals, made orthogonal by Löwdin's method, and our own script averages over energy, so counts and shares are approximate.", "A shell's centre is the mean energy of the middle 80% of its filled states, over all its element's atoms, and its marks are the means around their 10% and 90% points. Its count includes its share of the bonds, so a formally empty shell has one too.", "What a shell has below the lowest energy that is counted, as in the 2s bands of N, O and F, is left out, so its count can be short.", "Energies are from the valence-band top, and states are counted down to −12 eV. A shell may have gaps between its marks, so its centre is a mean and needn't be a level. Weight in a distant band can pull a mark far out, and the centre too.", "The shares of the highest filled and the lowest empty state are means over any states that are degenerate with them. Those within 0.3 eV can differ, since a flatter band nearby can outweigh that state.", "The rest of the states lies in shells that aren't named, such as most elements' outer s, or in no orbital, as between the atoms. Most metals' empty p shells aren't projected on, so their neighbours' counts and shares take in part of that weight.", "The d shell of Dy is wide enough to take in part of the neighbours' states, so its weight in the filled states can be too high.", "The remaining notes are on the crystal's structure and ground state.", "Dy is calculated as trivalent, with its 4f electrons held in the core, so their moment and levels are left out. Its PAW file is pslibrary's, regenerated with an added f projector that was set by agreement with VASP.", "The gap in r²SCAN is usually too narrow, but the 4f levels that are left out, above all Pr's and Tb's, can really lie inside a wide gap, and make the real one narrower still."], "structure": {"cell": {"a": 11.633, "b": 6.763, "c": 12.727, "beta": 102.31}, "sites": [["Dy", "8f", 0.1998, 0.0121, 0.1746], ["H", "8f", 0.0079, 0.3054, 0.3596], ["H", "8f", 0.0499, 0.1032, 0.4113], ["S", "4e", 0, 0.6669, 0.25], ["S", "8f", 0.2205, 0.4775, 0.576], ["O", "8f", 0.0204, 0.1781, 0.1214], ["O", "8f", 0.0432, 0.2086, 0.6718], ["O", "8f", 0.0953, 0.4655, 0.807], ["O", "8f", 0.1881, 0.0034, 0.4932], ["O", "8f", 0.2282, 0.1877, 0.3419], ["O", "8f", 0.2441, 0.3471, 0.1556]], "relaxed_in": "r²SCAN", "starting_structure": "a measured one from the Crystallography Open Database"}, "values": {"filled_shells": {"Dy 5d": {"electrons_per_atom": 1.2, "centre_eV": -4.3, "lower_mark_eV": -8.0, "upper_mark_eV": -1.4}, "H 1s": {"electrons_per_atom": 0.4, "centre_eV": -7.18, "lower_mark_eV": -8.0, "upper_mark_eV": -4.4}, "S 3p": {"electrons_per_atom": 1.8, "centre_eV": -5.35, "lower_mark_eV": -7.0, "upper_mark_eV": -0.3}, "O 2p": {"electrons_per_atom": 4.9, "centre_eV": -3.44, "lower_mark_eV": -7.3, "upper_mark_eV": -0.9}}, "shares_within_0.3_eV_of_the_valence_band_top_percent": {"O 2p": 58, "S 3p": 22, "Dy 5d": 2, "H 1s": 1, "the rest": 18}, "shares_within_0.3_eV_of_the_conduction_band_bottom_percent": {"S 3p": 36, "Dy 5d": 33, "O 2p": 12, "H 1s": 1, "the rest": 19}, "shares_of_the_highest_filled_state_percent": {"O 2p": 61, "S 3p": 21, "Dy 5d": 1, "the rest": 16}, "shares_of_the_lowest_empty_state_percent": {"S 3p": 36, "Dy 5d": 32, "O 2p": 11, "H 1s": 1, "the rest": 20}}, "ground_state": {"method": "r²SCAN", "program": "our DFT code", "energy_above_hull_meV_per_atom": 29, "magnetic_order_without_4f_moments": "none"}, "run_times": {"this_property": ["Our DFT code, r²SCAN single point with density of states (42 atoms, 75 k-points, 500-point k-mesh for the density of states): 2.0 min on 16 vCPUs (AMD EPYC)."]}}